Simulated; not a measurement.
{"formula": "Na4B2O5", "space_group": "C2/c", "property": "effective masses", "method": {"name": "r²SCAN without spin–orbit coupling or phonons, as the bare bands' conductivity masses, averaged over each edge's carriers at 300 K", "program": "The DFT code and BoltzTraP2 26.3.1", "known_error": "We have no test on bands as narrow as its holes', whose masses depend strongly on the functional, and whose real carriers often hop as small polarons, while in our tests the electrons' masses of 12 semiconductors were 8% off HSE06's."}, "notes": ["A carrier's mass is the harmonic mean over directions.", "The distance to the next band is the least at one k-point, among the states within 0.1 eV of the edge.", "Values are capped at 50 mₑ. A heavier mass is only rough, and the interpolation's noise can make it far too light.", "Coordinates of k are in the reciprocal axes of the conventional cell.", "The remaining notes are on the crystal's structure and ground state.", "The gap in r²SCAN is typically 20 to 30% too narrow, by our tests."], "values": {"electron_mass_mₑ": 0.54, "electron_masses_by_direction_mₑ": {"at 6° from the normal to the ab plane": 0.5, "across that direction": 0.56}, "electron_density_of_states_mass_mₑ": 0.53, "effective_density_of_conduction_states_at_300_K_per_cm3": 9.8e+18, "conduction_bottom_at": "Γ", "distance_to_the_next_conduction_band_eV": 2.49, "hole_mass_mₑ": 15, "hole_masses_by_direction_mₑ": {"at 19° from a": 6.9, "along b": 22, "at 19° from the normal to the ab plane": "over 50"}, "hole_density_of_states_mass_mₑ": 24, "effective_density_of_valence_states_at_300_K_per_cm3": 2.9e+21, "valence_top_at": "near k = (0.19, 0, −0.52)", "distance_to_the_next_valence_band_eV": 0.0}, "structure": {"cell": {"a": 10.605, "b": 7.965, "c": 6.213, "beta": 110.46}, "sites": [["Na", "8f", 0.133, 0.0368, 0.4226], ["Na", "8f", 0.1417, 0.3267, 0.7734], ["B", "8f", 0.0914, 0.3377, 0.1669], ["O", "4e", 0, 0.4279, 0.25], ["O", "8f", 0.0452, 0.197, 0.0397], ["O", "8f", 0.2167, 0.4021, 0.2152]], "relaxed_in": "r²SCAN", "starting_structure": "a measured one from the Crystallography Open Database"}, "ground_state": {"method": "r²SCAN", "program": "dft", "energy_above_hull_meV_per_atom": 0, "magnetic_order": "none"}, "notes_on_the_results": {"notes": ["Holes, whose edge lies at a point near k = (0.19, 0, −0.52): 6.92 mₑ at 19° from a, 21.9 along b and 70 at 19° from the normal to the ab plane, with a harmonic mean of 14.7. Their density-of-states mass, with all bands and valleys, is 23.9 mₑ. At the edge's own wavevector, the next band lies 0.03 eV lower. Among the states within 0.1 eV of the edge, that vertical distance falls to zero."]}, "run_times": {"this_property": ["r²SCAN single point with band energies, 5 runs (22 atoms, 36 k-points): from 6 s (bands at 60 k-points) to 13 s (bands at 320 k-points) on 16 vCPUs (AMD EPYC), summing to 49 s.", "r²SCAN single point with band energies, 2 runs (22 atoms, 36 k-points): 7 s (bands at 1 k-point) and 8 s (bands at 5 k-points) on 4 vCPUs (AMD EPYC).", "BoltzTraP2, band interpolation and Boltzmann transport (22 atoms, 5 bands, 575 irreducible k-points): 21 s on 4 vCPUs (Intel Xeon).", "Together these used 15 vCPU-minutes."]}}